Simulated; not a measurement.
{"formula": "PbCuHgO4", "space_group": "Imma", "property": "relaxed structure and formation energy", "method": {"name": "r²SCAN", "program": "dft", "known_error": "On oxides and halides in our tests, it missed measured formation enthalpies by 0.07 eV per atom and volumes by 1% on average. Its competing phases and elements may have used any of our builds. Put on one zero, their energies agreed within 0.13 meV per atom in nine of ten, but about one magnetic run in fifty ended in another state."}, "notes": ["A learned potential took the relaxation's first steps, and DFT finished it. No distortion of lower symmetry was looked for, except any that an order of spins or orbitals brings, so the crystal may be unstable against one.", "The values with spin–orbit coupling rest on a further run, with no atom moved and the spins started along c. All the others leave it out. In our tests on four compounds of Pb, formation energies lay 0.12 eV per atom below measured enthalpies on average without the coupling, and 0.03 below with it.", "The hull is built from a list of measured and predicted phases of these elements, in the same method. Most of those were relaxed by a learned potential and then loosely by DFT, which in a few left the potential's cell as it was.", "In our tests the cohesive energies of 22 transition metals missed by 0.4 eV per atom on average, and a compound carries its elements' errors in proportion.", "Without spin–orbit coupling, which lowers free atoms of Tl, Pb, Bi and Po, the cohesive energy is too high.", "A label such as O1 counts that element's sites, in the structure's order.", "The formation energy is relative to fcc Pb, fcc Cu, solid Hg and O₂ molecules.", "Our list of phases has no other structure of this formula, so none was compared.", "r²SCAN binds monovalent Cu in oxides too weakly against divalent Cu and the metal, by about 0.1 eV for each Cu atom in our test against measurement. So it makes Cu₂O unstable against CuO and Cu, though the real one is stable.", "Without a U, r²SCAN can turn an insulating oxide or halide with moments into a metal.", "r²SCAN can give a metal moments that are too large, or that the real one lacks, and can choose the wrong order."], "caution": "Some of these results are doubtful; see the notes after them.", "values": {"formation_energy_eV_per_atom": -0.705, "energy_above_hull_meV_per_atom": 43, "cohesive_energy_eV_per_atom": 3.35, "band_gap_eV": 0.0, "states_at_fermi_level_per_eV_per_atom": null, "unenhanced_sommerfeld_coefficient_mJ_per_K2_per_mol_of_atoms": null, "density_g_per_cm3": 9.22, "volume_Å3_per_atom": 13.78, "magnetic_order": "antiferromagnetic", "kind_of_order_is_decided_in_this_method": true, "net_moment_μB_per_formula_unit": 0.0, "formation_energy_with_spin_orbit_eV_per_atom": -0.67, "band_gap_with_spin_orbit_eV": 0.0, "states_at_fermi_level_with_spin_orbit_per_eV_per_atom": null, "dimensions_of_bonding": 3, "is_polar": false, "nearest_neighbours_Å": {"Cu–O": 1.98, "Pb–O": 2.17, "Hg–O": 2.24}, "neighbours": {"Pb": "6 O (4 at 2.17 and 2 at 2.24 Å) [PbO₆ octahedron, angles 82 to 98°]", "Cu": "6 O (4 at 1.98 and 2 at 2.56 Å)", "Hg": "4 O (2 at 2.24 and 2 at 2.26 Å) [HgO₄, with angles of 85, 110 and 124°]", "O1": "2 Cu at 1.98 Å (96° apart), 1 Hg at 2.24 Å and 1 Pb at 2.24 Å", "O2": "2 Pb at 2.17 Å, 1 Hg at 2.26 Å and 1 Cu at 2.56 Å"}, "shortest_distances_of_other_pairs_Å": {"Cu–Cu": 2.95, "Pb–Pb": 3.27, "Pb–Cu": 3.33, "Hg–Hg": 3.33, "Pb–Hg": 3.66, "Cu–Hg": 3.67}, "lowest_mixture_of_other_formulas": [{"formula": "PbO2", "space_group": "P4_2/mnm", "share_of_atoms": 0.429, "formation_energy_eV_per_atom": -0.964, "structure_is_from": "the Materials Project"}, {"formula": "CuO", "space_group": "C2/c", "share_of_atoms": 0.286, "formation_energy_eV_per_atom": -0.771, "structure_is_from": "the Materials Project"}, {"formula": "HgO", "space_group": "Pnma", "share_of_atoms": 0.286, "formation_energy_eV_per_atom": -0.403, "structure_is_from": "the Materials Project"}], "energy_above_that_mixture_meV_per_atom": 43}, "structure": {"cell": {"a": 5.904, "b": 6.544, "c": 9.983}, "sites": [["Pb", "4a", 0, 0, 0], ["Cu", "4c", 0.25, 0.25, 0.25], ["Hg", "4e", 0, 0.25, 0.6725], ["O", "8h", 0, 0.0525, 0.2221], ["O", "8i", 0.2406, 0.25, 0.994]], "relaxed_in": "r²SCAN", "before_relaxation": {"source": "a calculated one from the Alexandria database", "space_group": "Imma", "cell": {"a": 5.961, "b": 6.633, "c": 10.289}, "sites": [["Pb", "4a", 0, 0, 0], ["Cu", "4c", 0.25, 0.25, 0.25], ["Hg", "4e", 0, 0.25, 0.672], ["O", "8h", 0, 0.0568, 0.2217], ["O", "8i", 0.2414, 0.25, 0.9916]]}}, "notes_on_the_results": {"notes": ["Through its 6 O, Pb shares edges with 2 Pb and 4 Cu, and corners with 6 Hg. Through its 6 O, Cu shares edges with 4 Pb and 2 Cu, and corners with 6 Hg. Through its 4 O, Hg shares corners with 6 Pb and 6 Cu.", "In its magnetic order, a distortion shifts atoms by up to 0.01 Å, which is averaged out in the structure that is given.", "Any gap is under 0.05 eV, as the valence and conduction bands touch or nearly do.", "With spin–orbit coupling it has no gap, as the valence and conduction bands overlap by at least 0.02 eV. Without it there is none, as they touch.", "No value is given for the states at the Fermi level or the Sommerfeld coefficient, since the states vary too steeply with energy there for an average to describe them."]}, "run_times": {"relaxation_and_ground_state": ["The learned potential PET-MAD, first guess at the structure, which DFT may not use (14 atoms): 12 s on 4 vCPUs (AMD EPYC).", "r²SCAN single point, 4 runs (14 atoms): from 16 s (144 k-points, light settings) to 32 s (180 k-points, spin-polarised, light settings) on 4 vCPUs (Intel Xeon), summing to 98 s.", "r²SCAN single point, 13 runs (spin-polarised): from 12 s (14 atoms, 144 k-points, light settings) to 3.5 min (28 atoms, 288 k-points) on 16 vCPUs, summing to 9.1 min.", "r²SCAN relaxation, 2 runs (spin-polarised): 25 s (14 atoms, 240 k-points, 6 steps) and 90 s (28 atoms, 120 k-points, 4 steps) on 16 vCPUs (Intel Xeon).", "r²SCAN single point with band energies, 2 runs (28 atoms, 288 k-points, spin-polarised): 3.1 min (bands at 36 k-points) and 5.3 min (bands at 204 k-points) on 16 vCPUs (Intel Xeon).", "r²SCAN single point with density of states (28 atoms, 63 k-points, 504-point k-mesh for the density of states, spin-polarised): 2.6 min on 16 vCPUs (Intel Xeon).", "r²SCAN+SOC single point with density of states (28 atoms, 63 k-points, 504-point k-mesh for the density of states): 24 min on 16 vCPUs (Intel Xeon).", "r²SCAN+SOC single point with band energies (28 atoms, 63 k-points, bands at 13 k-points): 2.5 min on 16 vCPUs (Intel Xeon).", "Together these used 13 vCPU-hours."]}}